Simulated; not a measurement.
{"formula": "Ag3BO3", "space_group": "R-3c", "property": "point defect", "of": {"defect": "interstitial O"}, "method": {"name": "r²SCAN supercell at one k-point, searched from several starting structures in PBEsol, corrected for its size, and set against HSE06's band edges", "program": "VASP 6.6.1, with our DFT code for the band edges and the permittivity, and pydefect 0.10.1 for the correction", "known_error": "This sort of defect wasn't checked systematically, but donors' levels deeper than 0.1 eV were 0.4 eV from measured ones on average, and anion vacancies' 0.6 eV, and localised holes were up to 0.8 eV too deep; formation energies were 0.5 eV off for Schottky and Frenkel pairs, nearly all in halides, and a like calculation of neutral oxygen vacancies was 0.8 eV off."}, "notes": ["Charges from +4 to −2 were calculated, in a supercell of 56 atoms whose images lie 9.9 Å apart. There, at one mean-value k-point, away from Γ, VASP relaxed 28 defect structures with PBEsol, and then, with r²SCAN, the best at each charge that the defect held. A relaxation stops, often at its first step in the second functional, once it is predicted to gain under 4 meV more in the first or 8 meV in the second, and that gain is counted. One that runs out of steps may have up to 50 meV left. The size correction (after Kumagai and Oba) uses a static permittivity of 9.0 to 14.2 by axis.", "The remaining notes are on the crystal's structure and ground state.", "r²SCAN puts Cu's and Ag's filled d levels too high, so such a compound's gap is typically 0.8 to 1.5 eV too narrow, and can close."], "caution": "Some of these results are doubtful; see the notes after them.", "values": {"host_band_gap_eV": 2.21, "stable_charges": [0, -1, -2], "further_charges_may_be_stable": true, "transition_levels": [{"charges": "0/-1", "above_valence_band_eV": null, "below_conduction_band_eV": null}, {"charges": "-1/-2", "above_valence_band_eV": 1.28, "below_conduction_band_eV": 0.93, "kind": "hole localised at the defect"}], "formation_energy_with_fermi_level_at_valence_band_top_eV": {"0": 1.58, "-1": 2.4, "-2": 3.68}, "formation_energy_with_fermi_level_in_mid_gap_eV": 1.29, "growth_for_these_energies": {"chemical_potentials_from_elements_at_0_K_eV": {"O": -0.35}, "in_equilibrium_with": ["solid Ag₃O from the Materials Project", "solid Ag₃B₅O₉ from the Materials Project"]}, "unpaired_electrons": {"0": 2, "-1": 1, "-2": 0}, "capture_of_a_carrier": {"charge_before": -1, "captures": "electron", "zero_phonon_line_eV": 0.93, "relaxation_energy_eV": 0.8, "mean_phonon_energy_meV": 56, "huang_rhys_factor": null, "classical_barrier_to_nonradiative_capture_eV": 0.01, "emission_peak_if_radiative_eV": null, "emission_width_at_300_K_eV": null}}, "structure": {"cell": {"a": 9.93, "c": 13.399}, "sites": [["Ag", "36f", 0.0025, 0.4945, 0.1232], ["B", "12c", 0, 0, 0.1252], ["O", "36f", 0.0093, 0.143, 0.1247]], "relaxed_in": "r²SCAN", "starting_structure": "a measured one from the Crystallography Open Database"}, "ground_state": {"method": "r²SCAN", "program": "our DFT code", "energy_above_hull_meV_per_atom": 0, "magnetic_order": "none"}, "notes_on_the_results": {"notes": ["Aligned by the mean electrostatic potential, HSE06's valence-band top lies 0.73 eV below r²SCAN's, and its conduction-band bottom 0.28 eV above r²SCAN's, whose gap is 1.20 eV with the supercell's settings. Unless it is said below, a deep level stays put while those edges move, so its depth changes by that edge's shift.", "The level (0/−1) isn't settled, since if the localised hole comes out too deep, it comes out too near the valence band. The crossing (0/−2) doesn't depend on that, and lies 1.05 eV above the valence-band top. At the level (−1/−2) the hole is localised on a single Ag (one with 3 O neighbours). Its energy is taken from the orbital that it empties, in the distorted cell with that orbital filled, since r²SCAN would spread it out, and moves with the valence-band top from r²SCAN to HSE06. It isn't clear whether one of its orbitals shifts with a band edge from r²SCAN to HSE06, which leaves its donor level (between 1.37 and 2.21 eV below the conduction-band bottom) unsettled.", "At a charge of −2, it has 2 B at 1.47 Å. At a charge of 0, with two unpaired electrons and 36% of the atoms' spin on one O, it has 4 Ag at 2.12 to 2.38 Å. At a charge of −1 the defect has the localised hole. 47% of its orbital is on one Ag, with 29% in all on two O nearby. The Ag's 3 bonds to O, of 2.16 to 2.51 Å, shorten by between 0.00 and 0.24 Å. The Ag moves 0.20 Å relative to those neighbours.", "By these energies the crystal can't form from O₂ at 1000 K and 1 bar (−1.10 eV for O), so the growth that needs the least of that gas is taken, whether or not it is the best. From its element at 0 K, whatever else that would form, it costs 0.35 eV less.", "At a charge of −1 the defect can capture an electron from the conduction-band bottom, which frees 0.93 eV. The atoms then move, by 5.8 amu^½ Å in mass-weighted distance, and give 0.80 eV to phonons, so the emission peaks at 0.13 eV. Of that relaxation, 0.25 eV is the correction for the cell's size, mostly for the ions' polarisation beyond it. The motion and its forces are only those within the cell. By the forces that set off that motion, the phonons' mean energy is 56 meV, and so the Huang–Rhys factor is 14. That makes the band 0.50 eV wide at half its height in the cold, and 0.56 eV at 300 K. The two states' parabolas cross 0.01 eV up, which is the classical barrier to capture without light. Any error in HSE06's gap passes into these energies. Stiff modes rule the phonons' mean energy, and far softer ones the atoms' motion, so that Huang–Rhys factor can't be trusted. By these energies so much of what the capture frees goes to phonons that it would hardly give light, so its peak and width are only for information. In our tests in GaN, this method's emission peaks were 0.15 to 0.9 eV too low.", "At a charge of +1, r²SCAN's own state would be stable. It is left out, since this method can't put a further hole's energy on the same footing as the trapped first one's, so the defect may well turn positive.", "These further numbers aren't settled. States at a charge of +2 and +1 aren't counted, since this method can't put a further, loosely held hole on the same footing as the trapped first one. If they are counted, then by r²SCAN's own states, at +4, +3, +2, +1, 0, −1 and −2, without the trapped one, (+2/+1) lies 0.35 eV above the valence-band top, and (+1/0) lies 0.94 eV above the valence-band top.", "These numbers aren't settled, and are only for information. Counted from the valence-band top, the runs put the level (0/−1) at 0.82 eV.", "With the Fermi level less than 0.37 eV below the conduction-band bottom its energy is below zero, so it would form until it had pushed the Fermi level back.", "The charge −1 is stable by only 0.23 eV, which is within this method's error, so it may not be stable at all. Each charge's spin was chosen at a k-point that splits degenerate levels, and in PBEsol unless another came close there, so a higher one may be the true one. Only its likeliest places were calculated, so a lower one may have been missed. Only the nearest neighbours are listed, so longer bonds may be left out."]}, "run_times": {"this_property": ["Our DFT code, r²SCAN single point (28 atoms, 32 k-points): 12 s on 4 vCPUs (AMD EPYC).", "Our DFT code, HSE06 single point with band energies (28 atoms, 50 k-points, bands at 2 k-points): 3.4 min on 16 vCPUs (AMD EPYC).", "Our DFT code, r²SCAN single point with band energies (28 atoms, 54 k-points, bands at 4 k-points): 17 s on 4 vCPUs (AMD EPYC).", "Our DFT code, r²SCAN DFPT Γ-point phonons, permittivity and Born charges with their ground state (28 atoms, 80 k-points, further k-points of its own for the field's response): 3.0 min on 16 vCPUs (AMD EPYC).", "pydefect, finite-size charge corrections, 38 runs: 2 to 5 s each on 4 vCPUs, summing to 98 s.", "Its runs, timed or not, include those on the perfect crystal, and any on an element, but not those behind its hull of competing phases."]}}